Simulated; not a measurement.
{"formula": "Rh3Pt3Zn2", "space_group": "Pmmm", "property": "electric field gradients and quadrupole couplings", "method": {"name": "r²SCAN", "program": "dft", "known_error": "These runs use's own PAW data, which differ from the ground state's."}, "notes": ["The gradients are for atoms at rest. Vzz is the tensor's principal value of largest size. A coupling is the size of eQVzz/h, for the isotope's tabulated quadrupole moment Q (Stone, IAEA, INDC(NDS)-0833, 2021). A site's number counts its element's sites in the structure's order.", "Spin–orbit coupling is left out, which can move the gradients at and beside Pt. In our tests it moved some heavy elements' by next to nothing, and Bi's in Bi₂Se₃ by over half."], "caution": "Some of these results are doubtful; see the notes after them.", "values": {"sites": {"Rh1": {"Vzz_1e21_V_per_m2": -2.98, "asymmetry": 0.26}, "Rh2": {"Vzz_1e21_V_per_m2": -1.8, "asymmetry": 0.41}, "Pt1": {"Vzz_1e21_V_per_m2": -8.28, "asymmetry": 0.33, "Vzz_axis": "along b"}, "Pt2": {"Vzz_1e21_V_per_m2": -8.28, "asymmetry": 0.24, "Vzz_axis": "along a"}, "Pt3": {"Vzz_1e21_V_per_m2": -8.42, "asymmetry": 0.29, "Vzz_axis": "along a"}, "Zn": {"Vzz_1e21_V_per_m2": -0.22, "asymmetry": 0.95, "isotope": "67Zn", "quadrupole_coupling_size_MHz": 0.643, "highest_NQR_line_MHz": 0.171}}}, "structure": {"cell": {"a": 3.803, "b": 3.836, "c": 7.798}, "sites": [["Rh", "1a", 0, 0, 0], ["Rh", "2r", 0, 0.5, 0.2466], ["Pt", "1c", 0, 0, 0.5], ["Pt", "1f", 0.5, 0.5, 0], ["Pt", "1h", 0.5, 0.5, 0.5], ["Zn", "2s", 0.5, 0, 0.2472]], "relaxed_in": "r²SCAN", "starting_structure": "a calculated one from the Alexandria database"}, "ground_state": {"method": "r²SCAN", "program": "dft", "energy_above_hull_meV_per_atom": 59, "magnetic_order": "none"}, "notes_on_the_results": {"notes": ["By Löwdin's projections in the DFT code, Pt1's d orbitals hold 9.04 electrons, and dxy + dx²−y² − (dxz + dyz)/2 − dz² is +0.08, with z along the axis of Vzz; Pt2's d orbitals hold 8.99 electrons, and dxy + dx²−y² − (dxz + dyz)/2 − dz² is +0.05, with z along the axis of Vzz; Pt3's d orbitals hold 9.02 electrons, and dxy + dx²−y² − (dxz + dyz)/2 − dz² is +0.07, with z along the axis of Vzz. These counts move charge from anions to cations, so they compare only between sites with like neighbours, and to about 0.03 electron. A positive imbalance makes Vzz more positive, but uneven p orbitals, which aren't counted, often outweigh it.", "The gradient at Pt1, Pt2 and Pt3 is what is left of large parts that cancel.", "At Rh1, Rh2 and Zn, a coarser mesh of k-points may change the gradient by up to a quarter, or by 0.04 × 10²¹ V/m² where it is small.", "We haven't compared a gradient at Pt1, Pt2 and Pt3 with measurement, so the known error doesn't cover it.", "Where the asymmetry is near 1, Vzz's sign and axis say little."]}, "run_times": {"this_property": ["r²SCAN single point with electric field gradients (8 atoms, 3,564 k-points): 59 s on 4 vCPUs (Intel Xeon).", "r²SCAN single point with electric field gradients on a coarser k-mesh as a check (8 atoms, 1,584 k-points): 35 s on 4 vCPUs (Intel Xeon).", "r²SCAN single point (8 atoms, 800 k-points): 36 s on 4 vCPUs (AMD EPYC).", "Together these used 8.7 vCPU-minutes."]}}